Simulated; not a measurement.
{"step": "Ru(cyclo[CCHCHCHCHCH])(chd)* → Ru(chd)* + cyclo[CCHCHCHCHCH]*", "covered_by": "CO*, 12 in the cell, or 7.5 a nm²", "abbreviations": {"chd": "1,3-cyclohexadiene, C6H8"}, "face": "Ru(0001)", "about": "Part of a network of reactions for the thermal atomic layer deposition of Ru on itself. The slab was cut from the crystal at rev-vdW-DF2's lattice (a = 2.711, c = 4.276 Å), and is 6.4 Å thick, with its lowest 50% of atoms held. In rev-vdW-DF2's tests of this slab with Cl, CO and an adatom, a finer k-mesh than the energies' moved an energy of adsorption by up to 0.01 eV (0.5%), a wider cell (where the site was the same) by 0.01 eV (0.6%), and more held layers by 0.07 eV (3.3%), where the percentages are of those energies' mean size.", "method": "Plane-wave PAW DFT in our DFT code. rev-vdW-DF2 made the structures and vibrations, from starts that learned potentials proposed, and r²SCAN+rVV10, optB88-vdW and RPBE are single points on those structures. optB88-vdW is close kin to rev-vdW-DF2, so their agreement shows little. RPBE has no dispersion, so it binds large fragments too weakly, to the slab and to each other. A star marks what is adsorbed. Energies are electronic, with no zero-point energy unless they say so. PET-MAD ran with D3 dispersion. The slab is Ru100, with its lowest 50 atoms held, in a cell of 1.59 nm² by 25 Å, with a dipole correction. Its k-mesh is 2×2 shifted for structures and 3×3 shifted for energies, which are extrapolated from a Gaussian smearing of 0.2 eV. Each energy had a search for lower electronic states. rev-vdW-DF2's also tested for a magnet, and the other methods have spin only where it found one. In a bond or a structure the slab's atoms are marked (s) and the layer's (l), and z is from the slab's highest atom under the layer alone. Atoms count as bonded within 1.22 times the sum of their covalent radii plus 0.1 Å, and hollows of different stacking aren't told apart. Wavenumbers are with the slab held still, so by the reduced mass the stretch of a bond to one of its atoms is too low, by up to about half where that atom is much the lighter. The layer is held still too, so the stretch of a heavy atom's bond to one of its light atoms can be several times too low. The layer's copies are spectators, and whatever the equation names is added to them. Every structure has that same count, which stay whole on the slab but are arranged anew, and its energy is taken against the layer alone, as its own search arranged it, which needn't be the lowest way. What is added can squeeze the spectators into the rest of a small cell, which can cost more than on a wide face at this coverage. Only a metal atom that is added, bare or in a complex, may bond to spectators, and not if one of its ligands is their like. Any other bond to one counts as another species, and so as another step. Whether such a layer would form, or last at a process's temperature, isn't tested here. Each reactant and product is at its lowest found, in a cell of its own with the whole layer.", "the_layer_alone_in_rev-vdW-DF2": {"copies_by_their_bonds": {"C to 1 Ru": 9, "C to 3 Ru": 3}}, "search": "The learned potential PET-MAD began 32 scans, tried tops in 64 further arrangements of the spectators, and refined the lowest. DFT tried 4 of its lowest paths, and a lower one may exist. Moves between sites, of the spectators too, are taken to be faster than the step.", "known_errors": ["Against 15 barriers of small molecules on Ru, Rh, Ir and NiAl, derived from measurements (three are those of functionals that match molecular beams, one of them RPBE), the mean absolute error was 0.41 eV (46% of the mean size) in rev-vdW-DF2, 0.50 (55%) in r²SCAN+rVV10, 0.35 (39%) in optB88-vdW and 0.16 (18%) in RPBE. On average rev-vdW-DF2 put the 7 from the gas 0.56 eV (77%) too low, the 5 splittings on the surface 0.29 eV (31%) too low and the 3 recombinations 0.28 eV (22%) too high. In rev-vdW-DF2, 29 differences between them of over 0.2 eV (0.87 on average) were 58% off, and 86% had the right sign. So rev-vdW-DF2 missed our pass mark (0.2 eV and 25%, with differences under 50% off and 85% right in sign). RPBE met it. Trends between faces are barely tested. No measured case had a halogen, a precursor or a large ligand, or was on Mo or a silicide.", "In all 26 whole reactions that were checked against tabulated enthalpies (of metal halides, carbonyls and RuO₄), all four methods put the way from the gaseous precursor to the film too far uphill, by a mean 1.6 to 1.9 eV a molecule (47% to 57% of the mean size). Their spread doesn't show this error, and how it's shared among the steps is unknown.", "That check is of clean faces. Among spectators only two values were checked, water's binding among O on Ru and CO's barrier to burning among O on Rh (with 0.44 of a layer, against the measured 0.5), and the mean absolute error was 0.18 eV (20% of the mean size) in rev-vdW-DF2, 0.33 (37%) in r²SCAN+rVV10, 0.18 (21%) in optB88-vdW and 0.27 (30%) in RPBE. These are too few for a pass.", "A lower arrangement may exist. A fragment that is no step's reactant has seldom had such a start.", "Of 161 random states and tops on covered faces, a search twice as long from another seed found one lower by over 0.1 eV for 29 (18%), by 1.12 eV at most, and only a higher one for 25. It found one for 1 of the 2 that had none.", "In 14 random cases with no spin in the narrower cells, VASP's r²SCAN+rVV10 gave the saddles' heights over their two ends within 0.008 eV of this program's on average (1.0% of their mean size), and 0.04 eV at worst."], "outcome": "The top is a saddle that was converged on DFT's forces, with a negative curvature along its mode. DFT relaxations from its two sides gave the structures before and after it. Those could stop at 0.05 eV/Å, so either may be a shelf and no true minimum.", "top_above_the_reactants_eV": {"covered": {"rev-vdW-DF2": 0.56, "r²SCAN+rVV10": 0.55, "optB88-vdW": 0.63}, "clean": {"rev-vdW-DF2": 0.53, "r²SCAN+rVV10": 0.49, "optB88-vdW": 0.53, "RPBE": 0.45}}, "top_above_the_products_eV": {"covered": {"rev-vdW-DF2": 0.32, "r²SCAN+rVV10": 0.39, "optB88-vdW": 0.37, "RPBE": 0.64, "range": "0.32 eV, 74% of their mean size (0.07 eV without RPBE)"}, "clean": {"r²SCAN+rVV10": 0.36, "optB88-vdW": 0.27, "RPBE": 0.32}}, "reaction_energy_eV": {"covered": {"rev-vdW-DF2": 0.24, "r²SCAN+rVV10": 0.16, "optB88-vdW": 0.26, "signs": "agree"}, "clean": {"rev-vdW-DF2": 0.24, "r²SCAN+rVV10": 0.13, "optB88-vdW": 0.27, "RPBE": 0.13}}, "rise_of_the_top_from_the_clean_face_eV": {"rev-vdW-DF2": 0.58, "r²SCAN+rVV10": 0.71, "optB88-vdW": 0.78, "RPBE": 2.76, "range": "2.18 eV, 181% of their mean size (0.20 eV without RPBE)", "signs": "agree"}, "rates": {"about": "By transition-state theory, at kT/h over the highest in free energy of the top and the two sides, with no tunnelling, diffusion or count of equivalent paths. Where two fragments meet, a constant is per site, and is to be multiplied by both coverages. The adsorbate's atoms vibrate harmonically on a rigid slab, with imaginary modes and those under 50 cm⁻¹ raised to that, which understates the entropy of what is loosely bound. They leave out the layer's own vibrations and the entropy of its arrangements.", "°C": [200, 300, 400], "forward": {"rev-vdW-DF2_zero_point_change_to_the_top_eV": -0.01, "rev-vdW-DF2_prefactor_over_the_top_at_300_°C_per_s": "3.9e+12", "log10_rate_constant_per_s": {"rev-vdW-DF2": [6.8, 7.8, 8.6], "r²SCAN+rVV10": [6.9, 7.9, 8.6], "optB88-vdW": [6.0, 7.2, 8.0], "RPBE": [3.0, 4.7, 5.9], "range": [3.9, 3.2, 2.7], "range_without_RPBE": [0.9, 0.7, 0.6]}}, "backward": {"rev-vdW-DF2_zero_point_change_to_the_top_eV": 0.05, "rev-vdW-DF2_prefactor_over_the_top_at_300_°C_per_s": "1.1e+12", "log10_rate_constant_per_s": {"rev-vdW-DF2": [8.2, 8.8, 9.3], "r²SCAN+rVV10": [7.5, 8.2, 8.8], "optB88-vdW": [7.7, 8.4, 8.9], "RPBE": [4.8, 6.0, 6.9], "range": [3.4, 2.8, 2.4], "range_without_RPBE": [0.7, 0.6, 0.5]}}}, "in_rev-vdW-DF2": {"apart": {"Ru(cyclo[CCHCHCHCHCH])(chd)*": "Ru to 3 Ru; C to 1 Ru (×6)", "Ru(chd)*": "Ru to 3 Ru", "cyclo[CCHCHCHCHCH]*": "C to 3 Ru; C to 1 Ru (×4)"}, "along_the_path": {"before": {"eV_against_the_top_on_the_structures_mesh": -0.59, "parting_Ru1–C16_Å": 2.1, "bonded": "Ru to 3 Ru; C to 1 Ru (×6)"}, "top": {"eV_against_the_top_on_the_structures_mesh": 0.0, "parting_Ru1–C16_Å": 2.92, "bonded": "Ru to 3 Ru; C to 3 Ru; C to 1 Ru (×4)"}, "after": {"eV_against_the_top_on_the_structures_mesh": -0.04, "parting_Ru1–C16_Å": 3.31, "bonded": "Ru to 3 Ru; C to 3 Ru; C to 1 Ru (×4)"}}, "at_the_top": {"bonds_to_the_slab_Å": {"Ru1–Ru(s)": [2.39, 2.65, 2.76], "C16–Ru(s)": [2.06, 2.46, 2.49], "C17–Ru(s)": [2.17], "C21–Ru(s)": [2.28], "C23–Ru(s)": [2.34], "C25–Ru(s)": [2.15]}, "own_bonds_Å": {"Ru1–C2": 2.19, "Ru1–C4": 2.23, "C2–C4": 1.42, "Ru1–C6": 2.21, "C4–C6": 1.41, "C6–C8": 1.51, "C8–C11": 1.55, "Ru1–C14": 2.21, "C2–C14": 1.42, "C11–C14": 1.52, "C16–C17": 1.46, "C17–C19": 1.43, "C19–C21": 1.43, "C21–C23": 1.45, "C16–C25": 1.46, "C23–C25": 1.42}, "bader_charge_e": 0.26, "bader_charges_e": {"Ru1": 0.37, "C2": -0.09, "C4": -0.08, "C6": -0.11, "C8": 0.03, "C11": 0.05, "C14": -0.11, "C16": -0.25, "C17": -0.14, "C19": -0.07, "C21": -0.11, "C23": -0.1, "C25": -0.12}, "work_function_eV": {"the_layer_alone": 6.45, "with_it": 5.49}, "wavenumbers_cm-1": "60i 64 79 111 117 142 151 159 164 197 202 240 285 316 333 372 385 440 511 513 536 539 565 576 645 744 804 810 819 829 838 850 878 883 916 926 929 945 965 980 985 992 994 1005 1064 1101 1111 1131 1133 1152 1191 1209 1267 1297 1303 1324 1333 1344 1385 1390 1396 1420 1425 1449 1466 2913 2923 2965 2994 3059 3065 3067 3092 3118 3125 3132 3149 3158", "to_the_nearest_spectators_Å": ["H26–O(l) 2.06", "H5–O(l) 2.08", "H18–O(l) 2.16"], "structure_Å": "Ru1 0.00 0.00 2.04; C2 0.94 0.52 3.94; H3 1.95 0.91 3.96; C4 -0.17 1.40 3.76; H5 0.00 2.47 3.63; C6 -1.43 0.83 3.51; H7 -2.23 1.50 3.20; C8 -1.84 -0.50 4.10; H9 -2.55 -0.30 4.93; H10 -2.44 -1.06 3.36; C11 -0.64 -1.34 4.59; H12 -0.80 -2.41 4.39; H13 -0.53 -1.25 5.69; C14 0.66 -0.87 3.96; H15 1.51 -1.56 3.98; C16 -0.27 -2.88 1.62; C17 -1.45 -3.65 2.02; H18 -2.33 -3.16 2.42; C19 -1.31 -5.06 2.22; H20 -2.15 -5.60 2.64; C21 -0.05 -5.73 2.12; H22 0.04 -6.72 2.59; C23 1.13 -4.88 2.11; H24 2.07 -5.30 2.47; C25 1.00 -3.47 2.00; H26 1.81 -2.84 2.35; Ru(s) -0.34 -1.64 -0.02; Ru(s) -1.66 0.61 -0.08; Ru(s) 1.04 0.64 -0.02; Ru(s) -1.65 -4.01 -0.11; Ru(s) 1.10 -4.03 -0.07; Ru(s) -0.31 -6.30 -0.07; O(l) 3.84 -2.54 2.60; O(l) 1.17 3.82 2.57; O(l) -4.36 -2.42 2.61"}}, "notes": ["Some of the clean face's values are from a cell of another width."], "doubts": ["Some of these results are doubtful; see the notes after them."], "notes_on_the_results": {"doubts": ["Ru(cyclo[CCHCHCHCHCH])(chd)* has a ring that lies on the surface, and holds its Ru by only one carbon, so it's well on the way to splitting.", "Ru(cyclo[CCHCHCHCHCH])(chd)* on the clean face has a ring that lies on the slab, and holds its Ru by only one carbon, so it's well on the way to splitting."]}, "run_times": ["a search for a fragment's layers with the learned potential PET-MAD (162 atoms): 6,387 s on 16 vCPUs (Intel Xeon).", "anneals by molecular dynamics, and relaxations with a learned potential, and not DFT (124 atoms): 108 s on one shared H100.", "relaxations with a learned potential, and not DFT (124 atoms): 2 s on one shared H100.", "rev-vdW-DF2 relaxation of a slab in our DFT code, 4 runs (124 atoms): 232 to 694 s each on 16 vCPUs (AMD EPYC).", "rev-vdW-DF2 single point on a slab in our DFT code, with a search for lower electronic states, 3 runs (124 to 150 atoms): 62 to 3,045 s each on 16 vCPUs (AMD EPYC, Intel Xeon).", "a search for a fragment's poses with the learned potential PET-MAD (126 atoms): 1,746 s on 16 vCPUs (AMD EPYC).", "a search for a step's saddles with the learned potential PET-MAD, 2 runs (126 to 150 atoms): 2,423 to 2,586 s each on 16 vCPUs (AMD EPYC).", "a search for a fragment's poses among spectators with the learned potential PET-MAD (150 atoms): 958 s on 16 vCPUs (AMD EPYC).", "rev-vdW-DF2 search for a saddle and its ends in our DFT code, with the learned potential PET-MAD choosing the steps (150 atoms): 8,110 s on 16 vCPUs (Intel Xeon).", "r²SCAN+rVV10 single point on a slab in our DFT code, with a search for lower electronic states, 2 runs (124 to 150 atoms): 342 to 515 s each on 16 vCPUs (AMD EPYC).", "optB88-vdW single point on a slab in our DFT code, with a search for lower electronic states, 2 runs (124 to 150 atoms): 107 to 398 s each on 16 vCPUs (AMD EPYC, Intel Xeon).", "RPBE single point on a slab in our DFT code, with a search for lower electronic states, 2 runs (124 to 150 atoms): 144 to 328 s each on 16 vCPUs (Intel Xeon).", "rev-vdW-DF2 force constants of an adsorbate by finite differences in our DFT code, 5 runs (150 atoms): 1,730 to 6,426 s each on 16 vCPUs (AMD EPYC, Intel Xeon)."]}